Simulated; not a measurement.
{"reaction": "[Ag(H₂O)₄]⁺ + I⁻ ⇌ [AgI(H₂O)] + 3 H₂O", "what": "Binding of I⁻, to give Ag(I) with 1 × iodide, at a net charge of 0", "ligand": {"name": "iodide", "as_a_neutral_molecule": "HI", "SMILES_without_its_movable_protons,_and_with_its_donors_numbered": "[I-:1]"}, "about": "An equilibrium in water at 25 °C and infinite dilution, of the sort that decides what wet etches, cleans and polishes dissolve and keep in solution. A complex here has one central atom, and is given in its lowest form found, with whatever number of bound waters that has. Ions and ligands are crossed to fill series, so many of these species would really precipitate, polymerise or react further, or form too slowly to be seen, and none of that is considered.", "series": ["Binding of I⁻, to give M(I) with 1 × iodide, at a net charge of 0", "Binding of L, with a charge of −1, to give Ag(I) with 1 × L, at a net charge of 0", "Binding of I⁻, to give Ag(I) with n × iodide, at a net charge of +1 − n"], "method": {"solvent": "There are two models of the water, both inside a continuum. The fuller one gives each solute 12 explicit outer waters, beyond any that are bound to its centre. The other has no outer waters. The continuum has no hydrogen bonds, and hydrates small or highly charged ions too weakly, so without outer waters a reaction that neutralises charge is often too favourable by many powers of ten.", "structures": "The learned potential OrbMol-v2, with a cheap continuum and corrections from DFT, searched the number of bound waters, the donors, the protons' places, the shape and the conformation. The lowest forms were then relaxed in B3LYP-D4 by PySCF, in C-PCM water with SMD's radii, with def2-SVP on H to F, def2-TZVP on heavier atoms (less the main groups' f functions), and diffuse functions on N, chalcogens and halogens. They were ranked by their free energy in ωB97M-V, the main method, less 8 kJ/mol for each bound water, which is our estimate of its gain from outer waters. The lowest was given outer waters, as were any close second and any likely form with one or two more bound waters, which may last only among outer ones. The lowest of those was then taken, by that method and the potential's vibrations, or by DFT's own where those were in doubt. It's used in every method. The model with no outer waters uses the form from which that cluster was begun, which needn't be its own lowest. Except under its clusters, a species is described below as it is with no outer waters.", "outer_waters": "The learned potential searched about 250 arrangements of the outer waters on that form, and B3LYP-D4 relaxed the whole of the likeliest cluster in which the solute keeps its protons and ligands. Its vibrations are from one-sided differences of DFT's forces, less the potential's estimate of their anharmonic error. A solute X has the chemical potential of X(H₂O)₁₂, less that of (H₂O)₁₂ at a twelfth of the liquid's concentration. One minimum so stands for the liquid's many arrangements. Bound waters may come off as it relaxes, which leaves more than 12 outer ones, and those further ones are subtracted at water's own chemical potential. The solute's conformation isn't searched again among the waters, so it may keep an inner hydrogen bond that they would really open. A free ligand, or an ion with only water's ligands, usually has the mean of two or three independent searches. Any CCSD(T) value with outer waters is ωB97M-V's, plus what CCSD(T) changes in the reaction without them, in which each proton is for this counted as H₃O⁺ less H₂O. There is none if a species has another form among the waters.", "free_energies": "All methods share the terms for nuclear motion: a rigid rotor with B3LYP-D4's unscaled harmonic vibrations, from differences of its forces, with Grimme's free-rotor entropy for modes under about 100 cm⁻¹. Small imaginary wavenumbers, which waters' nearly free turns often give, count as real. The terms include the spin's multiplicity and the symmetry number, which for a complex and its clusters is that of its donors on the nearest ideal polyhedron, halved if it's chiral and its ligand isn't. A linear complex has the whole molecule's, if that is larger. Other forms, conformers and orbital degeneracy aren't counted. Solutes are at 1 mol/L, and water is the pure liquid.", "energies": "Final energies are single points by PySCF, in the def2-TZVPD basis with density fitting, in SMD's continuum of water at 25 °C, with SMD18's radii for Br and I and at least 2 Å for each metal. Elements past Kr have def2's scalar-relativistic core potentials, and there is no other relativity, no spin–orbit coupling and no counterpoise correction. The second continuum is C-PCM, with 1.2 times the van der Waals radii (1.32 Å for H, and at least 2.4 Å for metals) and no surface tensions. The values in a vacuum are on the same structures. There most ions with two or more negative charges don't bind their last electrons, which only the basis holds in. CCSD(T) is a composite estimate of its basis limit in a vacuum, with ωB97M-V's solvation energy added: Hartree–Fock in quadruple zeta, MP2's correlation extrapolated from triple and quadruple zeta (both by PySCF), and Psi4's DLPNO-CCSD(T) less its local MP2 in triple zeta, with its normal cut-offs, but for a tight one on pairs and looser ones on triples. The bases are jun-cc-pV(n+d)Z for H, B to F and Al to Cl, cc-pwCVnZ for the d block, and aug-cc-pwCVnZ less its highest diffuse shell for the heavier p block, with core potentials from Cu on. The d block's outer cores and the heavier p block's d shells are correlated, and other cores are frozen. On 14 small reactions of ours, the local approximation was 0.014 eV (0.6% of their mean size) from canonical CCSD(T) on average, and at most 0.04 eV (3%), and bound every complex a little too weakly.", "water": "With outer waters, a water molecule's chemical potential is the step from (H₂O)₁₂ to (H₂O)₁₃, by the means of about 16 searches of each. Without them, it's that of one molecule in the continuum, at 55.34 mol/L.", "properties": "Charges, spins and Wiberg's bond orders are of ωB97M-V's orbitals in SMD, in intrinsic atomic orbitals that are built on the free atoms' Hartree–Fock orbitals. The frontier levels are that calculation's too, where the lowest empty one is often a diffuse state, and the dipole is about the centre of mass.", "tests": "Of 464 species that were searched again with twice the starts, 13 came out over 14 kJ/mol lower with outer waters, which is 2.5 powers of ten in a constant, and 13 as much higher. The largest fall was 25 kJ/mol. Of 925 searches of outer waters on ions that had several, 1 ended over 25 kJ/mol above their middle one, or the lower of two. Such a stray is left out, but wouldn't be noticed in a complex with a ligand, which nearly always has only one. In 189 reactions with no outer waters, ωB97M-V/def2-QZVPPD was 2.9 kJ/mol from the main method on average (4.2% of their free energies' mean size). In 189 reactions with no outer waters, ωB97M-V by Psi4 was 0.9 kJ/mol from the main method on average (1.3% of their free energies' mean size).", "runs": "The runs below include those on rival forms, whose warnings needn't apply to the forms that are used."}, "doubts": ["Some of these results are doubtful; see the notes after them."], "results": [{"model": "with 12 outer waters", "equation": "[Ag(H₂O)₄]⁺ + I⁻ ⇌ [AgI(H₂O)] + 3 H₂O", "known_error": "Against 553 binding constants that were measured, or follow from measured constants, ωB97M-V's values with 12 outer waters were 2.5 powers of ten off on average (50% of their mean size), with a mean error of +1.8. The other methods' average misses were: PBE0-D3(BJ) 3.3, r²SCAN-D4 2.9, CCSD(T) 2.5 (on 131). Between like-charged cases that differ only in the ion or the ligand, the 2741 changes were off by 67% of their measured mean size, and 92% of the 1754 of a power of ten or more had the right sign. Within one oxidation state, the 2708 changes were off by 67% of their measured mean size, and 92% of the 1736 of a power of ten or more had the right sign. The check of ωB97M-V, whose marks were 2 powers of ten, 50% and 85%, was missed. For the 270 with a ligand that we class, like this one, as binding by one donor, the mean error was +0.3, with a standard deviation of 1.9. For the 47 with this case's charges, the mean error was +0.0, with a standard deviation of 2.1. For the 23 with this ion, the mean error was +0.3, with a standard deviation of 2.7. For the 4 with this ligand, the mean error was −0.8.", "scatter": "Independent searches of one solute's outer waters scatter by about 6 kJ/mol, which here is a standard deviation of about 1.4 in the value.", "log₁₀ K of binding": {"ωB97M-V": 3.7, "PBE0-D3(BJ)": 6.4, "r²SCAN-D4": 5.2}, "agreement": "The 3 methods agree in sign, and span 2.7, or 73% of ωB97M-V's value. They share the structures and the model of the water, whose errors aren't in that spread."}, {"model": "with no outer waters", "equation": "[Ag(H₂O)₅]⁺ + I⁻ ⇌ [AgI(H₂O)] + 4 H₂O", "known_error": "Against 553 binding constants that were measured, or follow from measured constants, ωB97M-V's values with no outer waters were 9.3 powers of ten off on average (185% of their mean size), with a mean error of +9.3. The other methods' average misses were: PBE0-D3(BJ) 10.0, r²SCAN-D4 10.1, LC-ωPBE-D3(BJ) 10.4, CCSD(T) 9.1 (on 188). Between like-charged cases that differ only in the ion or the ligand, the 2741 changes were off by 121% of their measured mean size, and 93% of the 1754 of a power of ten or more had the right sign. Within one oxidation state, the 2708 changes were off by 120% of their measured mean size, and 93% of the 1736 of a power of ten or more had the right sign. The check of ωB97M-V, whose marks were 2 powers of ten, 50% and 85%, was missed. For the 270 with a ligand that we class, like this one, as binding by one donor, the mean error was +6.9, with a standard deviation of 5.1. For the 47 with this case's charges, the mean error was +7.4, with a standard deviation of 4.2. For the 23 with this ion, the mean error was +4.9, with a standard deviation of 3.1. For the 4 with this ligand, the mean error was +4.8.", "log₁₀ K of binding": {"ωB97M-V": 13.4, "PBE0-D3(BJ)": 15.7, "r²SCAN-D4": 13.8, "LC-ωPBE-D3(BJ)": 15.4, "CCSD(T)": 17.2}, "agreement": "The 5 methods agree in sign, and span 3.8, or 28% of ωB97M-V's value. They share the structures and the model of the water, whose errors aren't in that spread.", "in_another_continuum": {"ωB97M-V in C-PCM": 9.2}}], "free_energy's_parts_kJ_per_mol": {"ωB97M-V energy in a vacuum": -340.6, "ωB97M-V SMD solvation": 322.3, "B3LYP-D4 nuclear motion, with spin and symmetry": -58.4, "total with no outer waters": -76.7, "ωB97M-V change to the model with outer waters": 55.8, "total with 12 outer waters": -20.8}, "species": [{"species": "[Ag(H₂O)₅]⁺", "spin": "singlet", "coordination_number": 5, "shape": "trigonal bipyramidal", "bonds_to_the_centre": [{"donor": "H₂O", "B3LYP-D4_lengths_Å": [2.478, 2.481, 2.489, 2.504, 2.505], "ωB97M-V_bond_orders": [0.09, 0.09, 0.09, 0.09, 0.09]}], "ωB97M-V_charges_e": {"Ag": 0.76, "H₂O, on average": 0.05}, "most_positive_proton": {"on": "O", "ωB97M-V_charge_e": 0.422, "B3LYP-D4_bond_length_Å": 0.97}, "ωB97M-V_levels_eV": {"highest filled": -9.679, "lowest empty": 0.232}, "ωB97M-V_dipole_D": 1.98, "ωB97M-V_SMD_solvation_energy_kJ_per_mol": -294.4, "CCSD_T1_diagnostic": 0.0101, "B3LYP-D4_zero_point_energy_kJ_per_mol": 302.8, "B3LYP-D4_symmetric_stretch_of_the_bonds_to_the_centre_cm⁻¹": 212, "symmetry_number": 6, "searched": {"relaxations by the learned potential": 264, "constitutions ranked by DFT": 9, "forms that DFT began to relax": 9}, "other_forms": [{"form": "[Ag(H₂O)₄]⁺", "spin": "singlet", "shape": "tetrahedral", "donors": {"H₂O": 4}, "free_energy_above_it_with_no_outer_waters_kJ_per_mol": {"ωB97M-V": -2.3, "PBE0-D3(BJ)": -3.1, "r²SCAN-D4": 1.9, "LC-ωPBE-D3(BJ)": -5.5}}, {"form": "[Ag(H₂O)₃]⁺", "spin": "singlet", "shape": "trigonal planar", "donors": {"H₂O": 3}, "free_energy_above_it_with_no_outer_waters_kJ_per_mol": {"ωB97M-V": -5.5, "PBE0-D3(BJ)": -7.2, "r²SCAN-D4": 1.0, "LC-ωPBE-D3(BJ)": -11.2}}, {"form": "[Ag(H₂O)₂]⁺", "spin": "singlet", "shape": "linear", "donors": {"H₂O": 2}, "free_energy_above_it_with_no_outer_waters_kJ_per_mol": {"ωB97M-V": -3.4, "PBE0-D3(BJ)": -7.4, "r²SCAN-D4": 3.2, "LC-ωPBE-D3(BJ)": -12.3}}], "forms_compared_with_outer_waters": {"about": "Each is from its own search, and as DFT left it. Their free energies are by ωB97M-V and the learned potential's vibrations, and are unsure by about 10 kJ/mol. ", "forms": [{"form": "[Ag(H₂O)₄]⁺", "spin": "singlet", "shape": "tetrahedral", "donors": {"H₂O": 4}, "free_energy_kJ_per_mol": 0}, {"form": "[Ag(H₂O)₃]⁺", "spin": "singlet", "shape": "T-shaped", "donors": {"H₂O": 3}, "free_energy_kJ_per_mol": 24}]}, "its_clusters_with_outer_waters": [{"its_form_in_this_cluster": {"form": "[Ag(H₂O)₄]⁺", "spin": "singlet", "shape": "tetrahedral", "donors": {"H₂O": 4}}, "hydrogen_bonds_given_to_the_outer_waters": 8, "hydrogen_bonds_taken_from_them": 4, "ωB97M-V_charge_on_them_e": 0.33, "B3LYP-D4_bonds_to_the_centre_Å": {"H₂O": [2.318, 2.388, 2.488, 2.581]}, "ωB97M-V_chemical_potential_less_that_with_no_outer_waters_kJ_per_mol": -4.4}, {"hydrogen_bonds_given_to_the_outer_waters": 10, "hydrogen_bonds_taken_from_them": 5, "ωB97M-V_charge_on_them_e": 0.33, "B3LYP-D4_bonds_to_the_centre_Å": {"H₂O": [2.447, 2.479, 2.513, 2.534, 2.548]}, "ωB97M-V_chemical_potential_less_that_with_no_outer_waters_kJ_per_mol": -2.5}]}, {"species": "I⁻", "spin": "singlet", "ωB97M-V_most_negative_donor's_charge_e": -1.0, "ωB97M-V_levels_eV": {"highest filled": -8.031, "lowest empty": 1.075}, "ωB97M-V_dipole_D": 0.0, "ωB97M-V_SMD_solvation_energy_kJ_per_mol": -234.9, "CCSD_T1_diagnostic": 0.0065, "B3LYP-D4_zero_point_energy_kJ_per_mol": 0.0, "symmetry_number": 1, "its_clusters_with_outer_waters": [{"hydrogen_bonds_given_to_the_outer_waters": 0, "hydrogen_bonds_taken_from_them": 4, "ωB97M-V_charge_on_them_e": -0.2, "ωB97M-V_chemical_potential_less_that_with_no_outer_waters_kJ_per_mol": -5.4}, {"hydrogen_bonds_given_to_the_outer_waters": 0, "hydrogen_bonds_taken_from_them": 5, "ωB97M-V_charge_on_them_e": -0.24, "ωB97M-V_chemical_potential_less_that_with_no_outer_waters_kJ_per_mol": -13.8}, {"hydrogen_bonds_given_to_the_outer_waters": 0, "hydrogen_bonds_taken_from_them": 4, "ωB97M-V_charge_on_them_e": -0.22, "ωB97M-V_chemical_potential_less_that_with_no_outer_waters_kJ_per_mol": -7.8}]}, {"species": "[AgI(H₂O)]", "spin": "singlet", "coordination_number": 2, "shape": "linear", "opposite_each_other": ["H₂O and I"], "bonds_to_the_centre": [{"donor": "I", "B3LYP-D4_lengths_Å": [2.643], "ωB97M-V_bond_orders": [0.47]}, {"donor": "H₂O", "B3LYP-D4_lengths_Å": [2.226], "ωB97M-V_bond_orders": [0.15]}], "ωB97M-V_charges_e": {"Ag": 0.61, "I": -0.71, "H₂O": 0.09}, "most_positive_proton": {"on": "O", "ωB97M-V_charge_e": 0.437, "B3LYP-D4_bond_length_Å": 0.972}, "ωB97M-V_levels_eV": {"highest filled": -8.81, "lowest empty": 0.352}, "ωB97M-V_dipole_D": 11.73, "ωB97M-V_SMD_solvation_energy_kJ_per_mol": -83.8, "CCSD_T1_diagnostic": 0.0116, "B3LYP-D4_zero_point_energy_kJ_per_mol": 64.4, "symmetry_number": 1, "searched": {"relaxations by the learned potential": 264, "constitutions ranked by DFT": 7, "forms that DFT began to relax": 6}, "other_forms": [{"form": "[AgI(H₂O)₂]", "spin": "singlet", "shape": "T-shaped", "donors": {"I": 1, "H₂O": 2}, "free_energy_above_it_with_no_outer_waters_kJ_per_mol": {"ωB97M-V": 1.5, "PBE0-D3(BJ)": 4.2, "r²SCAN-D4": 0.2, "LC-ωPBE-D3(BJ)": 4.3}}], "B3LYP-D4_harmonic_wavenumbers_cm⁻¹": "61 65 164 314 452 568 1579 3745 3818", "B3LYP-D4_atoms_Å": "Ag 0.000 0.000 0.000; I -0.858 1.931 -1.588; O 0.706 -1.601 1.375; H 0.289 -2.459 1.188; H 1.661 -1.763 1.298", "forms_compared_with_outer_waters": {"about": "Each is from its own search, and as DFT left it. Their free energies are by ωB97M-V and the learned potential's vibrations, and are unsure by about 10 kJ/mol. ", "forms": [{"form": "[AgI(H₂O)]", "spin": "singlet", "shape": "linear", "donors": {"I": 1, "H₂O": 1}, "free_energy_kJ_per_mol": 0}, {"form": "[AgI(H₂O)₂]", "spin": "singlet", "shape": "trigonal planar", "donors": {"I": 1, "H₂O": 2}, "free_energy_kJ_per_mol": 12}]}, "its_clusters_with_outer_waters": [{"hydrogen_bonds_given_to_the_outer_waters": 2, "hydrogen_bonds_taken_from_them": 2, "ωB97M-V_charge_on_them_e": 0.1, "B3LYP-D4_bonds_to_the_centre_Å": {"I": [2.662], "H₂O": [2.201]}, "ωB97M-V_chemical_potential_less_that_with_no_outer_waters_kJ_per_mol": 7.2}], "the_first_cluster's_B3LYP-D4_atoms_Å": "Ag 0.000 0.000 0.000; I 2.309 -0.812 -1.047; O -1.851 0.673 0.982; H -2.589 0.095 0.638; H -1.741 0.384 1.926; O -0.922 -2.751 2.022; H -1.566 -3.438 2.313; H -1.164 -2.612 1.076; O 0.582 -5.938 -0.007; H 0.867 -6.701 0.518; H 0.980 -5.152 0.445; O -4.544 -0.047 -2.322; H -3.627 0.157 -2.638; H -4.994 0.810 -2.283; O -4.931 -2.670 1.929; H -4.555 -2.037 1.267; H -5.128 -2.131 2.710; O -1.783 -2.792 -0.610; H -1.938 -3.769 -0.571; H -1.326 -2.598 -1.458; O -2.996 -4.535 2.400; H -3.224 -5.073 3.173; H -3.742 -3.890 2.283; O -2.142 -5.452 -0.113; H -1.189 -5.691 -0.021; H -2.451 -5.261 0.800; O 1.548 -3.707 1.273; H 1.833 -3.024 0.640; H 0.694 -3.363 1.633; O -3.703 -1.060 0.089; H -3.041 -1.729 -0.230; H -4.118 -0.699 -0.732; O -1.390 -0.444 3.400; H -1.230 -1.320 2.962; H -2.182 -0.572 3.943; O -1.955 0.398 -3.125; H -1.501 1.007 -2.523; H -1.436 -0.438 -3.077; O -0.535 -1.996 -2.954; H 0.392 -1.811 -2.709; H -0.489 -2.568 -3.736"}], "notes_on_the_results": {"doubts": ["[Ag(H₂O)₅]⁺: It has an imaginary wavenumber of 127i cm⁻¹, which was counted as real, so it may not be a minimum."]}, "run_times": ["a search by a learned potential (OrbMol-v2, with a cheap continuum), with single points by B3LYP-D4 in C-PCM water in PySCF, 3 runs (3 to 13 atoms): 18 to 96 s each on 8 vCPUs (AMD EPYC).", "relaxation of the likeliest forms by B3LYP-D4 in C-PCM water, in PySCF, 4 runs (3 to 13 atoms): 17 to 245 s each on 4 vCPUs (AMD EPYC, Intel Xeon).", "a search by a learned potential (OrbMol-v2, with a cheap continuum), with single points and forces by B3LYP-D4 in C-PCM water in PySCF, 2 runs (11 to 16 atoms): 85 to 97 s each on 8 vCPUs (AMD EPYC, Intel Xeon).", "relaxation of the likeliest forms by B3LYP-D4 in C-PCM water, in PySCF, 2 runs (16 atoms): 109 to 326 s each on 8 vCPUs (AMD EPYC).", "vibrations by B3LYP-D4 in C-PCM water, in PySCF, 6 runs (3 to 13 atoms): 5 to 359 s each on 4 vCPUs (AMD EPYC, Intel Xeon).", "def2-TZVPD single points in PySCF, in four functionals in SMD water, and in ωB97M-V also in C-PCM and a vacuum, 9 runs (1 to 16 atoms): 9 to 251 s each on 4 vCPUs (AMD EPYC, Intel Xeon).", "vibrations by B3LYP-D4 in C-PCM water, in PySCF (16 atoms): 132 s on 16 vCPUs (AMD EPYC).", "a search of outer waters by a learned potential (OrbMol-v2, with a cheap continuum), 10 runs (37 to 52 atoms): 407 to 890 s each on 32 vCPUs (AMD EPYC, Intel Xeon).", "relaxation with outer waters by B3LYP-D4 in C-PCM water, in PySCF, 10 runs (37 to 52 atoms): 264 to 737 s each on 16 vCPUs (AMD EPYC, Intel Xeon).", "def2-TZVPD single points in PySCF, in three functionals in SMD water, 7 runs (41 to 52 atoms): 485 to 913 s each on 16 vCPUs (AMD EPYC, Intel Xeon).", "vibrations with outer waters by B3LYP-D4 in C-PCM water, in PySCF, 8 runs (37 to 52 atoms): 628 to 1,890 s each on 32 vCPUs (AMD EPYC, Intel Xeon).", "single point by B3LYP-D4 in C-PCM water, in PySCF (1 atoms): 11 s on 4 vCPUs (Intel Xeon).", "def2-TZVPD single points in PySCF, in three functionals in SMD water, 3 runs (37 atoms): 615 to 781 s each on 8 vCPUs (AMD EPYC).", "a search for forms with more bound waters by a learned potential (OrbMol-v2, with a cheap continuum), with single points by B3LYP-D4 in C-PCM water in PySCF (11 atoms): 49 s on 8 vCPUs (AMD EPYC)."]}